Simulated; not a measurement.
{"formula": "Cu2ReCl6", "space_group": "R-3", "property": "magnetic ground state among collinear orders", "method": {"name": "r²SCAN+rVV10", "program": "dft", "known_error": "On insulators without a U in our tests, it told rightly whether a magnet has a net moment or is an antiferromagnet in 124 of 135, missed measured ordered moments by 0.4 μB on average, and gave an order to 9 of 22 that really have none. Its competing phases and elements may have used any of our builds. Put on one zero, their energies agreed within 0.13 meV per atom in nine of ten, but about one magnetic run in fifty ended in another state."}, "notes": ["The moments are spins alone, and a site's is that within a sphere whose radius is about 0.4 of its atom's shortest bond. That holds only a third to three quarters of a 4d or 5d ion's spin.", "The values with spin–orbit coupling rest on a further run, with no atom moved and the spins started along c. All the others leave it out.", "r²SCAN binds monovalent Cu in halides too weakly against divalent Cu and the metal, by 0.3 to 0.5 eV for each Cu atom in our tests against measurement. So it makes the real CuCl, CuBr and CuI unstable, and halides with less Cu too stable.", "Without a U, the gap in r²SCAN+rVV10 of a compound with moments on an open d shell can be several times too narrow.", "The magnetic orders were compared without spin–orbit coupling, which is strong on Re, and can change which is lowest."], "caution": "Some of these results are doubtful; see the notes after them.", "structure": {"cell": {"a": 6.192, "c": 17.182}, "sites": [["Cu", "6c", 0, 0, 0.2563], ["Re", "3a", 0, 0, 0], ["Cl", "18f", 0.0182, 0.3189, 0.0807]], "relaxed_in": "r²SCAN+rVV10", "starting_structure": "a guess, made by putting other elements into another crystal's structure, and relaxing or resizing it with learned potentials"}, "values": {"magnetic_order": "antiferromagnetic", "kind_of_order_is_decided_in_this_method": true, "net_moment_μB_per_formula_unit": 0.0, "site_moments_μB": {"Re": [1.71, -1.71], "Cl": [0.04, -0.04]}, "with_spin_orbit": {"sizes_of_spin_moments_μB": {"Re": 1.66}}, "without_it_on_the_same_k_points": {"sizes_of_spin_moments_μB": {"Re": 1.7}}, "list_of_orders": [{"order": "the ground state's order (spins opposed in 2/3 of the Re–Re pairs at 6.19 Å and 2/3 at 6.76 Å)", "energy_meV_per_magnetic_atom": -25}, {"order": "spins opposed in 2/3 of the Re–Re pairs at 6.19 Å and 1/3 at 6.76 Å", "energy_meV_per_magnetic_atom": -23}, {"order": "spins opposed in none of the Re–Re pairs at 6.19 Å and all at 6.76 Å", "energy_meV_per_magnetic_atom": -5.8}, {"order": "parallel spins", "energy_meV_per_magnetic_atom": 0}]}, "ground_state": {"method": "r²SCAN+rVV10", "program": "dft", "energy_above_hull_meV_per_atom": 26}, "notes_on_the_results": {"notes": ["By their coarse meshes of k-points, the list's energies can be several meV off.", "Spins are opposed in 2/3 of the Re–Re pairs at 6.19 Å and in 2/3 at 6.75 Å. The spins form alternating (012) layers, 4.5 Å apart. With its spins parallel, the net moment is 3.00 μB per formula unit, which counts the spin outside the spheres too.", "This is the lowest state found from five collinear starts. The list's distances and energies, per Re, are from rougher runs with fewer k-points, on the structure relaxed from parallel spins. With the two compared states relaxed and with the full k-points, this state lies 25 meV per Re below parallel spins. The list leaves out the state without moments, which lies at +939.", "By our own fit to the orders' energies, the Re–Re pairs at 6.19 Å favour opposed spins, yet this order has 1/3 of them parallel. So a non-collinear order, which this search leaves out, is likely to be lower.", "In its magnetic order, a distortion strains the crystal by up to 0.3% and shifts atoms by up to 0.02 Å, which is averaged out in the structure that is given."]}}